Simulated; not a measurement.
{"formula": "ZrRh3", "space_group": "Pm-3m", "property": "relaxed structure and ground state", "method": {"name": "r²SCAN0", "program": "dft", "in_general": "The crystal is relaxed with density functional theory in a plane-wave PAW code, using r²SCAN0, a hybrid of r²SCAN with a quarter of exact exchange, with spin. DFT starts from a learned potential's guess (PET-MAD or PET-OMat) where that lies near the starting structure, and from the starting structure too where the guess goes far. A few collinear magnetic orders are tried wherever a moment survives, and the relaxation keeps the starting symmetry unless such an order lowers it. All this is at 0 K, for perfectly ordered crystals, without zero-point energy, spin–orbit coupling, a Hubbard U or long-range dispersion forces. Here r²SCAN relaxes each crystal first and searches its magnetic orders. r²SCAN0 then relaxes it again on a coarser k-mesh, and its energy is corrected to the usual mesh by the change that r²SCAN shows between the two. In HSE06, where we tested it, that leaves an error of about 2 meV per atom in an insulator, and up to 20 in a metal. Where both functionals give a crystal no moments and a gap of over 0.15 eV, and r²SCAN shows that the coarser mesh displaces its structure, that is corrected in the same way."}, "notes": ["r²SCAN0 began from r²SCAN's result, and ran on a coarser k-mesh. Its energy is corrected to the usual mesh by the change that r²SCAN shows between the two, which in a metal leaves it uncertain by 5 to 20 meV per atom."], "structure": {"cell": {"a": 3.898}, "sites": [["Zr", "1a", 0, 0, 0], ["Rh", "3c", 0, 0.5, 0.5]], "relaxed_in": "r²SCAN0", "starting_structure": "a measured one from the Crystallography Open Database", "before_relaxation": {"space_group": "Pm-3m", "cell": {"a": 3.92}, "sites": [["Zr", "1a", 0, 0, 0], ["Rh", "3c", 0, 0.5, 0.5]]}}, "values": {"volume_Å3_per_atom": 14.81, "density_g_per_cm3": 11.21, "formation_energy_eV_per_atom": -0.955, "band_gap_eV": 0.0, "magnetic_order": "none"}, "measured": ["Measured at an unlisted temperature: a = 3.920 Å (Institute of Physics Conference Series 37, 85, 1978; COD 1539035). The relaxed volume is 1.7% smaller."], "notes_on_the_results": {"notes": ["Relaxed ZrRh₃: space group Pm-3m, 4 atoms in the primitive cell, 14.81 Å³ per atom, 11.21 g/cm³", "Neighbours: Zr has 12 Rh at 2.76 Å [cuboctahedron]. Rh has 4 Zr at 2.76 Å and 8 Rh at 2.76 Å [cuboctahedron]. The shortest Zr–Zr distance is 3.90 Å.", "Formation energy: −0.955 eV per atom, from ω-Zr (space group P6/mmm; r²SCAN0 puts this form 18 meV per atom lower than hcp Zr) and fcc Rh (space group Fm-3m).", "Magnetism: no moments. No lower state with moments came from a search in r²SCAN, or from a start with high spins in r²SCAN0.", "r²SCAN had relaxed the crystal to 15.17 Å³ per atom.", "Band gap (r²SCAN0): none, so it is a metal."]}, "run_times": {"this_calculation": ["r²SCAN single point, 13 runs: from 3 s (4 atoms, 500 k-points, spin-polarised, light settings) to 10 s (8 atoms, 432 k-points, spin-polarised, light settings) on 4 vCPUs, summing to 69 s.", "r²SCAN relaxation, 2 runs (4 atoms, 4 steps): 4 s (686 k-points) and 9 s (3,456 k-points) on 4 vCPUs (AMD EPYC).", "r²SCAN0 single point, 3 runs (4 atoms, 500 k-points): from 44 s to 2.5 min (spin-polarised) on 16 vCPUs, summing to 4.1 min.", "r²SCAN0 relaxation (4 atoms, 500 k-points, 5 steps): 1.7 min on 16 vCPUs (AMD EPYC).", "Together these used 98 vCPU-minutes."]}}